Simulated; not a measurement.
{"formula": "ThPb", "space_group": "I4_1/amd", "property": "phonon-limited electrical resistivity", "method": {"name": "An attempt at harmonic phonons and their coupling to the electrons by linear response in r²SCAN, without spin–orbit coupling", "program": "dft", "known_error": "In our tests, several metals that have been made had an imaginary phonon in PBEsol, and of the 48 that didn't, three had one in r²SCAN."}, "notes": ["The remaining notes are on the crystal's structure and ground state.", "A real form can lie above another if it is made at high pressure or temperature. DFT can also misrank two forms, as r²SCAN puts rutile above anatase, and hcp Co above bcc."], "structure": {"origin_choice": 2, "cell": {"a": 4.682, "c": 11.233}, "sites": [["Th", "4a", 0, 0.75, 0.125], ["Pb", "4b", 0, 0.25, 0.375]], "relaxed_in": "r²SCAN", "starting_structure": "a calculated one from the Materials Project"}, "values": {"resistivity_300K_microohm_cm": null}, "ground_state": {"method": "r²SCAN", "program": "dft", "energy_above_hull_meV_per_atom": 131, "magnetic_order": "none"}, "notes_on_the_results": {"notes": ["No value is given. In r²SCAN it has an imaginary harmonic phonon, of 2.7i meV at Γ. The crystal may distort, or be held by its atoms' own motion, or the functional may be wrong. A mode this small can also come from too few k-points. Over the two modes of that frequency, Th has 58% of the atoms' mean square displacement and Pb 42%. That displacement is 100% in the plane of a and b. Th moves almost rigidly with its nearest neighbours (Pb). Spin–orbit coupling is left out, which may matter with Th and Pb.", "The remaining notes are on the crystal's structure and ground state.", "The crystal lies 131 meV per atom above another structure of this formula, one built by analogy with a form of ThGe, in space group Fm-3m."]}, "run_times": {"this_property": ["r²SCAN single point (4 atoms, 75 k-points): 5 s on 4 vCPUs (Intel Xeon).", "r²SCAN relaxation (4 atoms, 400 k-points, 4 steps): 12 s on 4 vCPUs (Intel Xeon).", "r²SCAN relaxation (4 atoms, 1,600 k-points, 4 steps): 14 s on 16 vCPUs (Intel Xeon).", "r²SCAN DFPT electron–phonon coupling with its ground state, Boltzmann resistivity and Eliashberg equations, stopped early after an imaginary phonon (4 atoms, 243 k-points, 9-point q-mesh): 40 s on 16 vCPUs (Intel Xeon).", "Together these used 16 vCPU-minutes."]}}